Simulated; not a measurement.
{"formula": "CeSbTe", "space_group": "Pnma", "property": "a calculation that gave no result", "of": {"calculation": "a search for hops corrected by DFT", "settings": {"ion": "Ce", "by": "interstitial", "directions": 1}}, "method": {"name": "a search for hops corrected by DFT, for the crystal as relaxed in r²SCAN+rVV10", "program": "UPET 0.3.1, and the DFT code"}, "notes": ["The remaining notes are on the crystal's structure and ground state.", "r²SCAN leaves the 4f electron of trivalent Ce at the Fermi level, which can make an insulator a metal. A partly filled 4f shell has several states in r²SCAN, and a calculation can end in one that is up to 0.1 eV per atom above the lowest.", "r²SCAN+rVV10 can give a metal moments that are too large, or that the real one lacks, and can choose the wrong order."], "caution": "The crystal's structure or ground state is in some doubt; see the notes after the results.", "structure": {"cell": {"a": 18.861, "b": 4.367, "c": 4.367}, "sites": [["Ce", "4c", 0.1382, 0.25, 0.246], ["Sb", "4c", 0, 0.25, 0.7423], ["Te", "4c", 0.3142, 0.25, 0.2471]], "relaxed_in": "r²SCAN+rVV10", "starting_structure": "a measured one from the Crystallography Open Database"}, "ground_state": {"method": "r²SCAN+rVV10", "program": "dft", "energy_above_hull_meV_per_atom": 0, "magnetic_order": "ferromagnetic", "kind_of_order_is_decided_in_this_method": false}, "notes_on_the_results": {"notes": ["No barrier is given for interstitial Ce, since a calculation of the supercell couldn't be completed. The search ran in the learned potential PET-OMat, in a supercell of 96 atoms that repeats every 12.4 Å, with the crystal's lattice held. The interstitial and its saddles were then relaxed again in a cell of 192 atoms (17.5 Å), whose energies are given. The interstitial can rest in several forms. Form A is at (0.23, 0.25, 0.25), with 5 Te at 2.81 to 3.15 Å and 1 Ce at 2.57 Å (1 atom of Te has moved 1.2 Å). Form B, which is 0.07 eV lower, is at (0.43, 0.25, 0.25), with 1 Te at 2.81 Å and 4 Sb at 2.89 Å. Form C, which is 0.56 eV higher, is at (0.23, 0.75, 0.25), with 4 Te at 2.83 to 2.93 Å and 2 Ce at 2.87 to 2.91 Å. Energies are counted from the interstitial's lowest form. The interstitial's lowest hops are one from form A to form C, of 2.14 Å along b, with its saddle at 0.48 eV in the smaller cell; one from form A to form C, of 2.30 Å, at 0.48 eV in the smaller cell; one from form C to form C, of 3.12 Å, at 0.48 eV in the smaller cell; one from form A to form C, of 2.32 Å, at 0.48 eV in the smaller cell; one from form B to form B, of 4.37 Å along c, at 0.88 eV. A saddle that is given only for the smaller cell couldn't be followed into the larger. Of 40 candidate hops, 30 were followed to a saddle. The search dropped 7 of the 40 beforehand, for lying over about 5 eV halfway or for sliding to another resting place. As the potential relaxes them, without DFT, the hops that it followed to a saddle cross the crystal along b at 0.48 eV, which fails a check and may be far off. That figure doesn't count as a value. Every barrier, place, length and energy here, but the perfect crystal's, comes from structures that the learned potential relaxed and DFT didn't. The potential's own figures are also in doubt, since the interstitial's forms shift against each other by 0.23 eV between supercells of 96 and 192 atoms. Within one search, any second potential only recalculates the energies, with no atom moved, and its figures aren't given here.", "The remaining notes are on the crystal's structure and ground state.", "The magnetic order is undecided, since the lowest states are too close to rank with confidence.", "A distortion to a lower symmetry shifts atoms by up to 0.03 Å, which is averaged out in the structure that is given."]}, "run_times": {"this_calculation": ["The learned potential PET-OMat, relaxations and nudged elastic bands for an interstitial's hops, then single points of the smaller cell in MACE-MPA-0 (97 atoms, at least 30 paths, minima and saddles relaxed again with 193 atoms): 2.1 h on 16 vCPUs (Intel Xeon).", "The learned potential PET-OMat, finite-difference Hessian to precondition DFT's steps, 4 runs (97 atoms): 64 to 70 s each on 4 vCPUs (AMD EPYC), summing to 4.5 min.", "r²SCAN+rVV10 single point, out of memory, 2 runs (97 atoms, 32 k-points, spin-polarised): 6 s to 2.4 min each on 32 vCPUs (Intel Xeon).", "r²SCAN+rVV10 single point, with its SCF unconverged, 2 runs (97 atoms, 32 k-points, spin-polarised): 3.1 h each on 32 vCPUs.", "r²SCAN+rVV10 single point, 9 runs (97 atoms, 32 k-points, spin-polarised): 38 to 73 min each on 32 vCPUs (Intel Xeon), summing to 7.6 h.", "Together these used 478 vCPU-hours."]}}